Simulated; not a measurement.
{"material": "amorphous Al₀.₈Mg₀.₂O₁.₄ on Ge", "family": "amorphous insulators on silicon, germanium and other cubic channels", "design": {"channel": "Ge", "host": "Al", "guest": "Mg", "share": 0.2, "nitrogen": 0}, "what": "one periodic stack of amorphous Al₀.₈Mg₀.₂O₁.₄ and Ge(001), with two interfaces", "formula": "Al52Mg13Ge88O107", "method": "A stack is periodic, with two abrupt interfaces on Ge(001), and has no native oxide, interlayer, hydrogen or fixed charge. The insulator has just enough extra anions to take the electrons of the faces' cut bonds. The insulator was melted and quenched between the faces by the learned potential PET-MAD, with every mass set to 25 u, under restraints that keep the channel whole, its back bonds free of anions, the anions apart and the film unpolarised. Then r²SCAN relaxed it for up to about eight steps at one k-point, with the channel's inner planes held, and lined up the two sides by the potentials at their atoms. The insulator's edges are medians over 6 cells of the glass alone, which PET-MAD quenched and r²SCAN relaxed. They are from PBE0 with 1/ε∞ of exact exchange, in one snapshot of PET-MAD's zero-point and 300 K vibrations. The channel's edges are HSE06's at r²SCAN's lattice, with the valence edge raised as spin–orbit coupling raises r²SCAN's. The code is our DFT code, but for the channel's lattice and spin–orbit shift and the glass's ε∞, which are VASP's.", "check_against_measurements": {"summary": "This method failed its check, against internal photoemission from one group on 12 channels and photoemission from seven groups on silicon. Between channels, a change in the insulator's conduction edge over the channel's valence edge was 0.68 eV off (root mean square), where 0.5 was allowed and predicting no change gives 0.70. A change of insulator was 0.69 eV off for electrons, against 0.64, and 0.87 for holes, against 0.92. Without silica, both were about twice as far off as predicting no change. Against internal photoemission, the conduction edges of insulators other than silica lay 0.5 eV too low on silicon, on average, and 0.5 eV too high on germanium. Barriers for holes were 0.7 eV too high on average, and Al₂O₃'s and HfO₂'s on silicon 0.9 to 2.3 eV too high. Nine of the alloy channels weren't compared, SiGe among them. The channel's gap, which the barrier for electrons subtracts, is unchecked, as are the density, the permittivity and the bonds.", "properties": {}}, "caveats": ["The potential feels no long-range field, and it sets where the ions near the interface end up, and so the interface's dipole. Melting eight pairs again in r²SCAN moved their mean barriers by up to 0.7 eV, and the standard errors leave that out.", "A stack has a gap if r²SCAN gives it over 0.3 eV at its one k-point. The others are averaged in, and the mean is unsound if they are the majority.", "By our own rule, a cell is partly crystallised if its cations' strongest Bragg peak is over half a perfect crystal's. Glassy ones have 0.15 to 0.4 of it, and some lie between.", "The hybrid's gaps of these glasses can miss those of real films by about 2 eV either way. Silica's is 9.9 eV against a measured 8.9 (Afanas'ev and Stesmans, 2000)."], "against_photoemission": "This very pair wasn't compared. In the check's Al₂O₃ on Ge, the insulator's conduction edge over the channel's valence edge is 0.58 eV above one group's measured value, and the barrier for holes is 0.48 eV above what follows from that group's gap of the insulator. This design may miss by another amount.", "this_stack": {"electron_barrier_ev": 3.049, "hole_barrier_ev": 3.316, "r2scan_gap_at_one_k_point_ev": 0.777}, "mean_of_all_stacks": {"electron_barrier_ev": 2.925, "hole_barrier_ev": 3.44, "percent_with_a_gap": 70.0}, "partly_crystallised": false, "strongest_bragg_peak_of_the_cations": 0.243, "mean_atom_of_the_channel_faces": {"bonds_to_insulator_anions": 2.062, "bonds_to_insulator_cations": 0.125, "bonds_along_the_face": 0.0, "share_with_under_four_bonds": 0.0}, "largest_force_left_ev_angstrom": 0.05, "quench_ps": 14.4, "structure_from_learned_potential": {"lattice_angstrom": [[11.361, 0.0, 0.0], [0.0, 11.361, 0.0], [0.0, 0.0, 31.807]], "sites_fractional": [["Ge", 0.0415, 0.0217, 0.455], ["Ge", 0.2342, 0.25, 0.4452], ["Ge", 0.0506, 0.5512, 0.4492], ["Ge", 0.2628, 0.7578, 0.4382], ["Ge", 0.4698, 0.9933, 0.4392], ["Ge", 0.7519, 0.252, 0.4515], ["Ge", 0.5544, 0.5303, 0.4552], ["Ge", 0.7514, 0.7524, 0.4453], ["Ge", 0.1254, 0.3907, 0.403], ["Ge", 0.368, 0.1417, 0.3984], ["Ge", 0.1302, 0.8884, 0.401], ["Ge", 0.3976, 0.6209, 0.4056], ["Ge", 0.6386, 0.3829, 0.4042], ["Ge", 0.88, 0.117, 0.4099], ["Ge", 0.6236, 0.8776, 0.401], ["Ge", 0.8875, 0.6313, 0.4041], ["Ge", 0.9976, 0.2523, 0.3613], ["Ge", 0.2538, 0.0059, 0.3553], ["Ge", 0.0041, 0.7576, 0.3581], ["Ge", 0.2595, 0.5036, 0.3589], ["Ge", 0.5076, 0.2606, 0.3584], ["Ge", 0.755, 0.0034, 0.3596], ["Ge", 0.5032, 0.7506, 0.357], ["Ge", 0.7604, 0.5051, 0.3585], ["Ge", 0.125, 0.125, 0.3125], ["Ge", 0.375, 0.375, 0.3125], ["Ge", 0.125, 0.625, 0.3125], ["Ge", 0.375, 0.875, 0.3125], ["Ge", 0.625, 0.125, 0.3125], ["Ge", 0.875, 0.375, 0.3125], ["Ge", 0.625, 0.625, 0.3125], ["Ge", 0.875, 0.875, 0.3125], ["Ge", 0.0, 0.0, 0.2679], ["Ge", 0.25, 0.25, 0.2679], ["Ge", 0.0, 0.5, 0.2679], ["Ge", 0.25, 0.75, 0.2679], ["Ge", 0.5, 0.0, 0.2679], ["Ge", 0.75, 0.25, 0.2679], ["Ge", 0.5, 0.5, 0.2679], ["Ge", 0.75, 0.75, 0.2679], ["Ge", 0.125, 0.375, 0.2232], ["Ge", 0.375, 0.125, 0.2232], ["Ge", 0.125, 0.875, 0.2232], ["Ge", 0.375, 0.625, 0.2232], ["Ge", 0.625, 0.375, 0.2232], ["Ge", 0.875, 0.125, 0.2232], ["Ge", 0.625, 0.875, 0.2232], ["Ge", 0.875, 0.625, 0.2232], ["Ge", 0.0, 0.25, 0.1786], ["Ge", 0.25, 0.0, 0.1786], ["Ge", 0.0, 0.75, 0.1786], ["Ge", 0.25, 0.5, 0.1786], ["Ge", 0.5, 0.25, 0.1786], ["Ge", 0.75, 0.0, 0.1786], ["Ge", 0.5, 0.75, 0.1786], ["Ge", 0.75, 0.5, 0.1786], ["Ge", 0.125, 0.125, 0.1339], ["Ge", 0.375, 0.375, 0.1339], ["Ge", 0.125, 0.625, 0.1339], ["Ge", 0.375, 0.875, 0.1339], ["Ge", 0.625, 0.125, 0.1339], ["Ge", 0.875, 0.375, 0.1339], ["Ge", 0.625, 0.625, 0.1339], ["Ge", 0.875, 0.875, 0.1339], ["Ge", 0.9955, 0.0061, 0.0872], ["Ge", 0.2527, 0.2537, 0.0891], ["Ge", 0.0044, 0.5017, 0.0886], ["Ge", 0.2415, 0.7592, 0.0859], ["Ge", 0.4965, 0.0063, 0.0863], ["Ge", 0.7406, 0.2571, 0.09], ["Ge", 0.489, 0.5109, 0.0928], ["Ge", 0.7476, 0.7546, 0.0909], ["Ge", 0.1438, 0.3896, 0.0435], ["Ge", 0.3754, 0.1408, 0.0404], ["Ge", 0.1276, 0.8971, 0.0387], ["Ge", 0.3701, 0.626, 0.0445], ["Ge", 0.621, 0.3984, 0.0511], ["Ge", 0.8622, 0.1358, 0.0444], ["Ge", 0.6314, 0.8831, 0.0446], ["Ge", 0.8857, 0.6418, 0.049], ["Ge", 0.0043, 0.2641, 0.0076], ["Ge", 0.2352, 0.0475, 0.9906], ["Ge", 0.9939, 0.7637, 0.9987], ["Ge", 0.2828, 0.491, 0.9885], ["Ge", 0.5014, 0.2887, 0.0026], ["Ge", 0.782, 0.975, 0.9987], ["Ge", 0.5213, 0.7323, 0.0068], ["Ge", 0.7424, 0.5331, 0.009], ["O", 0.2361, 0.165, 0.5611], ["O", 0.7207, 0.0105, 0.9494], ["O", 0.4665, 0.7257, 0.5203], ["O", 0.221, 0.7877, 0.908], ["Al", 0.2107, 0.1279, 0.8221], ["O", 0.4657, 0.2884, 0.5582], ["O", 0.3829, 0.4487, 0.6374], ["O", 0.0633, 0.1258, 0.9871], ["Mg", 0.0092, 0.9943, 0.8679], ["Al", 0.6448, 0.0602, 0.5248], ["Al", 0.1275, 0.2213, 0.6784], ["O", 0.5328, 0.8355, 0.8147], ["Al", 0.1553, 0.638, 0.9053], ["O", 0.1595, 0.5224, 0.6363], ["Al", 0.4657, 0.03, 0.6657], ["O", 0.3998, 0.0936, 0.6196], ["O", 0.9275, 0.3088, 0.763], ["Al", 0.3118, 0.2998, 0.5415], ["O", 0.31, 0.6708, 0.5956], ["Al", 0.627, 0.6627, 0.6377], ["Al", 0.3552, 0.8381, 0.9329], ["O", 0.2873, 0.2272, 0.8535], ["Al", 0.9301, 0.6707, 0.5698], ["Mg", 0.4798, 0.6007, 0.7362], ["O", 0.9216, 0.4306, 0.6546], ["Al", 0.6005, 0.3317, 0.5275], ["Al", 0.4035, 0.7792, 0.7916], ["O", 0.9372, 0.8457, 0.5683], ["O", 0.0246, 0.3278, 0.9544], ["Mg", 0.2612, 0.4457, 0.6845], ["O", 0.1698, 0.9283, 0.5873], ["Al", 0.896, 0.2779, 0.6617], ["Al", 0.1049, 0.8324, 0.7837], ["O", 0.4553, 0.7393, 0.9568], ["Mg", 0.349, 0.1066, 0.8945], ["Al", 0.6782, 0.9179, 0.6635], ["Al", 0.0154, 0.555, 0.6535], ["Al", 0.7043, 0.0308, 0.8199], ["O", 0.6552, 0.5096, 0.6346], ["Al", 0.6273, 0.7117, 0.5349], ["O", 0.8311, 0.1389, 0.827], ["O", 0.5925, 0.4585, 0.9199], ["Al", 0.2034, 0.679, 0.7109], ["O", 0.4013, 0.3841, 0.968], ["Al", 0.0251, 0.0251, 0.7098], ["Al", 0.4223, 0.7472, 0.5736], ["O", 0.559, 0.2894, 0.6439], ["O", 0.4093, 0.4397, 0.8658], ["Al", 0.2949, 0.0232, 0.5825], ["O", 0.3095, 0.5734, 0.7196], ["O", 0.9184, 0.3771, 0.8582], ["O", 0.0856, 0.6436, 0.5575], ["O", 0.4069, 0.0477, 0.7157], ["O", 0.9834, 0.0934, 0.5795], ["O", 0.8391, 0.6119, 0.8239], ["O", 0.8063, 0.4593, 0.9634], ["O", 0.4636, 0.2891, 0.7921], ["Al", 0.6259, 0.8274, 0.7666], ["O", 0.0548, 0.5207, 0.7971], ["Al", 0.9335, 0.168, 0.7843], ["Al", 0.082, 0.2155, 0.5787], ["Al", 0.211, 0.5705, 0.7986], ["O", 0.3284, 0.9329, 0.9742], ["Al", 0.9579, 0.5161, 0.8414], ["Al", 0.4676, 0.8818, 0.5128], ["O", 0.2372, 0.4328, 0.5594], ["O", 0.6267, 0.2579, 0.9707], ["O", 0.3131, 0.3038, 0.4873], ["Al", 0.8747, 0.2375, 0.8707], ["O", 0.2386, 0.5403, 0.9393], ["O", 0.0802, 0.1814, 0.8016], ["Al", 0.3848, 0.591, 0.8531], ["O", 0.6315, 0.8756, 0.5269], ["O", 0.0682, 0.8439, 0.8381], ["Mg", 0.8805, 0.7901, 0.8299], ["Al", 0.8833, 0.3977, 0.526], ["O", 0.1174, 0.2664, 0.6277], ["O", 0.7702, 0.2963, 0.6975], ["O", 0.6515, 0.0032, 0.8721], ["Al", 0.5613, 0.353, 0.756], ["O", 0.5241, 0.4449, 0.7147], ["O", 0.9695, 0.685, 0.6256], ["O", 0.4134, 0.9267, 0.8918], ["O", 0.7811, 0.7104, 0.5484], ["O", 0.6518, 0.2062, 0.4944], ["O", 0.0634, 0.6206, 0.7004], ["O", 0.1365, 0.1432, 0.4652], ["O", 0.9801, 0.1714, 0.6877], ["Al", 0.2156, 0.8681, 0.8587], ["Al", 0.2833, 0.519, 0.604], ["O", 0.0203, 0.5761, 0.8879], ["Al", 0.815, 0.0935, 0.5919], ["Mg", 0.6288, 0.1359, 0.9168], ["O", 0.5362, 0.4525, 0.5014], ["O", 0.6149, 0.0714, 0.667], ["Al", 0.7461, 0.9139, 0.9053], ["O", 0.833, 0.8432, 0.4781], ["Al", 0.704, 0.3634, 0.9375], ["Mg", 0.9829, 0.6268, 0.753], ["O", 0.8527, 0.3451, 0.4749], ["O", 0.2305, 0.6123, 0.8548], ["O", 0.637, 0.6684, 0.7672], ["Al", 0.039, 0.9605, 0.5581], ["Mg", 0.8877, 0.8346, 0.6396], ["O", 0.4794, 0.2178, 0.9066], ["Al", 0.5357, 0.8432, 0.8699], ["O", 0.2818, 0.8511, 0.8103], ["O", 0.2524, 0.4199, 0.7966], ["Mg", 0.7879, 0.4249, 0.6066], ["O", 0.6544, 0.7918, 0.9032], ["O", 0.9428, 0.9027, 0.6935], ["O", 0.3924, 0.9063, 0.5619], ["O", 0.3708, 0.8778, 0.4645], ["O", 0.7946, 0.0262, 0.5381], ["Al", 0.0797, 0.4873, 0.5494], ["O", 0.6542, 0.6508, 0.4774], ["O", 0.8801, 0.8632, 0.979], ["O", 0.1912, 0.0215, 0.8632], ["O", 0.8763, 0.8975, 0.8798], ["O", 0.9503, 0.7932, 0.7699], ["Al", 0.4246, 0.7788, 0.6852], ["O", 0.1737, 0.3262, 0.7139], ["O", 0.2319, 0.1343, 0.941], ["O", 0.4674, 0.6935, 0.8786], ["O", 0.692, 0.4151, 0.7767], ["O", 0.7544, 0.2534, 0.9043], ["O", 0.0079, 0.4965, 0.498], ["O", 0.758, 0.8939, 0.7966], ["Al", 0.8151, 0.3874, 0.74], ["Al", 0.8541, 0.8997, 0.7431], ["Al", 0.3531, 0.341, 0.8256], ["O", 0.5066, 0.8841, 0.657], ["O", 0.6374, 0.6336, 0.9854], ["O", 0.5644, 0.6987, 0.5878], ["O", 0.7048, 0.8906, 0.7209], ["Al", 0.5136, 0.198, 0.6013], ["Al", 0.4655, 0.3695, 0.9117], ["Mg", 0.1531, 0.7456, 0.6018], ["Mg", 0.1033, 0.3512, 0.771], ["O", 0.5683, 0.2182, 0.7299], ["O", 0.0502, 0.9581, 0.5038], ["Al", 0.7439, 0.5696, 0.7815], ["O", 0.1744, 0.0784, 0.6916], ["O", 0.0212, 0.3301, 0.5483], ["O", 0.8172, 0.2352, 0.6173], ["O", 0.5082, 0.0283, 0.4937], ["O", 0.1361, 0.9499, 0.7502], ["O", 0.7353, 0.3753, 0.549], ["Al", 0.4712, 0.1344, 0.7648], ["O", 0.1632, 0.657, 0.4643], ["O", 0.6242, 0.1216, 0.5751], ["Mg", 0.9701, 0.496, 0.9391], ["O", 0.462, 0.796, 0.7404], ["O", 0.9098, 0.51, 0.5682], ["Mg", 0.5822, 0.6423, 0.9224], ["O", 0.3127, 0.1021, 0.7807], ["O", 0.9185, 0.0424, 0.754], ["O", 0.5812, 0.0606, 0.7909], ["O", 0.7271, 0.7714, 0.6492], ["Al", 0.261, 0.0307, 0.734], ["Al", 0.8071, 0.8669, 0.5328], ["Al", 0.5267, 0.4464, 0.6582], ["O", 0.0386, 0.6567, 0.9623], ["O", 0.7902, 0.9788, 0.6281], ["Al", 0.6446, 0.2151, 0.6826], ["O", 0.9899, 0.1501, 0.8944], ["O", 0.1685, 0.6987, 0.7664], ["O", 0.5078, 0.652, 0.6737], ["Al", 0.0849, 0.1886, 0.9346], ["O", 0.2708, 0.7912, 0.6813], ["O", 0.8431, 0.5382, 0.7401], ["O", 0.3875, 0.6227, 0.7982]]}, "structure_after_r2scan": {"lattice_angstrom": [[11.361, 0.0, 0.0], [0.0, 11.361, 0.0], [0.0, 0.0, 31.807]], "sites_fractional": [["Ge", 0.0352, 0.0115, 0.4539], ["Ge", 0.2302, 0.2393, 0.443], ["Ge", 0.0484, 0.5412, 0.4488], ["Ge", 0.2589, 0.7488, 0.4364], ["Ge", 0.4667, 0.9813, 0.4379], ["Ge", 0.7459, 0.2458, 0.4493], ["Ge", 0.5484, 0.5176, 0.4523], ["Ge", 0.7462, 0.7418, 0.4437], ["Ge", 0.1258, 0.3851, 0.4022], ["Ge", 0.3669, 0.1328, 0.3983], ["Ge", 0.1275, 0.8821, 0.4006], ["Ge", 0.394, 0.614, 0.4046], ["Ge", 0.6362, 0.3763, 0.4021], ["Ge", 0.875, 0.1098, 0.41], ["Ge", 0.6216, 0.8706, 0.4004], ["Ge", 0.8857, 0.6247, 0.4042], ["Ge", 0.9948, 0.2486, 0.3611], ["Ge", 0.2505, 0.0011, 0.3547], ["Ge", 0.0009, 0.7531, 0.3574], ["Ge", 0.2564, 0.5003, 0.3577], ["Ge", 0.5039, 0.2554, 0.3574], ["Ge", 0.7516, 0.9996, 0.3586], ["Ge", 0.4993, 0.7462, 0.3563], ["Ge", 0.7585, 0.5023, 0.3575], ["Ge", 0.125, 0.125, 0.3125], ["Ge", 0.375, 0.375, 0.3125], ["Ge", 0.125, 0.625, 0.3125], ["Ge", 0.375, 0.875, 0.3125], ["Ge", 0.625, 0.125, 0.3125], ["Ge", 0.875, 0.375, 0.3125], ["Ge", 0.625, 0.625, 0.3125], ["Ge", 0.875, 0.875, 0.3125], ["Ge", 0.0, 0.0, 0.2679], ["Ge", 0.25, 0.25, 0.2679], ["Ge", 0.0, 0.5, 0.2679], ["Ge", 0.25, 0.75, 0.2679], ["Ge", 0.5, 0.0, 0.2679], ["Ge", 0.75, 0.25, 0.2679], ["Ge", 0.5, 0.5, 0.2679], ["Ge", 0.75, 0.75, 0.2679], ["Ge", 0.125, 0.375, 0.2232], ["Ge", 0.375, 0.125, 0.2232], ["Ge", 0.125, 0.875, 0.2232], ["Ge", 0.375, 0.625, 0.2232], ["Ge", 0.625, 0.375, 0.2232], ["Ge", 0.875, 0.125, 0.2232], ["Ge", 0.625, 0.875, 0.2232], ["Ge", 0.875, 0.625, 0.2232], ["Ge", 0.0, 0.25, 0.1786], ["Ge", 0.25, 0.0, 0.1786], ["Ge", 0.0, 0.75, 0.1786], ["Ge", 0.25, 0.5, 0.1786], ["Ge", 0.5, 0.25, 0.1786], ["Ge", 0.75, 0.0, 0.1786], ["Ge", 0.5, 0.75, 0.1786], ["Ge", 0.75, 0.5, 0.1786], ["Ge", 0.125, 0.125, 0.1339], ["Ge", 0.375, 0.375, 0.1339], ["Ge", 0.125, 0.625, 0.1339], ["Ge", 0.375, 0.875, 0.1339], ["Ge", 0.625, 0.125, 0.1339], ["Ge", 0.875, 0.375, 0.1339], ["Ge", 0.625, 0.625, 0.1339], ["Ge", 0.875, 0.875, 0.1339], ["Ge", 0.9936, 0.0047, 0.0877], ["Ge", 0.2527, 0.2507, 0.0889], ["Ge", 0.0031, 0.5001, 0.0882], ["Ge", 0.2426, 0.7555, 0.0866], ["Ge", 0.4967, 0.0023, 0.0865], ["Ge", 0.7406, 0.2539, 0.0898], ["Ge", 0.4907, 0.5077, 0.0924], ["Ge", 0.7496, 0.749, 0.0896], ["Ge", 0.1354, 0.3789, 0.0427], ["Ge", 0.3681, 0.1286, 0.0401], ["Ge", 0.122, 0.8886, 0.0407], ["Ge", 0.3652, 0.6169, 0.0437], ["Ge", 0.617, 0.39, 0.0497], ["Ge", 0.8535, 0.1252, 0.0432], ["Ge", 0.6243, 0.8707, 0.0435], ["Ge", 0.882, 0.6311, 0.0448], ["Ge", 0.0033, 0.2419, 0.0079], ["Ge", 0.231, 0.0239, 0.9915], ["Ge", 0.9914, 0.7628, 0.9977], ["Ge", 0.2714, 0.4789, 0.9889], ["Ge", 0.4895, 0.2779, 0.0041], ["Ge", 0.7709, 0.9632, 0.9974], ["Ge", 0.516, 0.7181, 0.0045], ["Ge", 0.7368, 0.5183, 0.0053], ["O", 0.2247, 0.1425, 0.5576], ["O", 0.7027, 0.9878, 0.9481], ["O", 0.4563, 0.7047, 0.516], ["O", 0.2094, 0.7703, 0.9062], ["Al", 0.1893, 0.1031, 0.8215], ["O", 0.4529, 0.2736, 0.5566], ["O", 0.3643, 0.4209, 0.6358], ["O", 0.0568, 0.1004, 0.9887], ["Mg", 0.9912, 0.9669, 0.8673], ["Al", 0.6373, 0.0577, 0.5223], ["Al", 0.1079, 0.1957, 0.6767], ["O", 0.5075, 0.8119, 0.8114], ["Al", 0.1276, 0.6258, 0.9099], ["O", 0.1405, 0.5016, 0.6328], ["Al", 0.4436, 0.0046, 0.6644], ["O", 0.3855, 0.0709, 0.6172], ["O", 0.9041, 0.2846, 0.764], ["Al", 0.2989, 0.2797, 0.5402], ["O", 0.3009, 0.6452, 0.5927], ["Al", 0.6068, 0.6375, 0.6349], ["Al", 0.3426, 0.8175, 0.9315], ["O", 0.2659, 0.2015, 0.853], ["Al", 0.9189, 0.6522, 0.5686], ["Mg", 0.4571, 0.5764, 0.7332], ["O", 0.9028, 0.4026, 0.6526], ["Al", 0.587, 0.3191, 0.5261], ["Al", 0.3785, 0.7504, 0.789], ["O", 0.9228, 0.8272, 0.5664], ["O", 0.0183, 0.2954, 0.9534], ["Mg", 0.2397, 0.4155, 0.6819], ["O", 0.1592, 0.9064, 0.5862], ["Al", 0.8692, 0.253, 0.662], ["Al", 0.0839, 0.8051, 0.782], ["O", 0.447, 0.7206, 0.9549], ["Mg", 0.3346, 0.0821, 0.8927], ["Al", 0.6559, 0.8929, 0.6622], ["Al", 0.9951, 0.5282, 0.6511], ["Al", 0.6831, 0.0096, 0.8188], ["O", 0.6369, 0.4847, 0.6326], ["Al", 0.6175, 0.6863, 0.5322], ["O", 0.8115, 0.1172, 0.8268], ["O", 0.5721, 0.4366, 0.9189], ["Al", 0.1798, 0.6456, 0.709], ["O", 0.3859, 0.3682, 0.969], ["Al", 0.0035, 0.0002, 0.7084], ["Al", 0.4093, 0.7225, 0.569], ["O", 0.5407, 0.2661, 0.6432], ["O", 0.382, 0.4174, 0.8667], ["Al", 0.2836, 0.0002, 0.5794], ["O", 0.2896, 0.5443, 0.7163], ["O", 0.9028, 0.3572, 0.8661], ["O", 0.0744, 0.6268, 0.5584], ["O", 0.3837, 0.0212, 0.7145], ["O", 0.9712, 0.0713, 0.5794], ["O", 0.8119, 0.5852, 0.8247], ["O", 0.7904, 0.4342, 0.9601], ["O", 0.4368, 0.2682, 0.7915], ["Al", 0.6064, 0.8024, 0.7658], ["O", 0.0273, 0.4983, 0.7983], ["Al", 0.9126, 0.1423, 0.7836], ["Al", 0.0713, 0.1933, 0.5779], ["Al", 0.1837, 0.5469, 0.8007], ["O", 0.3208, 0.9066, 0.9749], ["Al", 0.9342, 0.4968, 0.8428], ["Al", 0.4658, 0.8624, 0.5109], ["O", 0.2242, 0.4122, 0.5575], ["O", 0.6078, 0.2371, 0.9706], ["O", 0.3086, 0.286, 0.4862], ["Al", 0.8566, 0.2101, 0.8715], ["O", 0.225, 0.5256, 0.9399], ["O", 0.0583, 0.1557, 0.8011], ["Al", 0.3562, 0.5693, 0.8543], ["O", 0.624, 0.8469, 0.5241], ["O", 0.0464, 0.8163, 0.8365], ["Mg", 0.8579, 0.766, 0.8292], ["Al", 0.873, 0.3772, 0.5262], ["O", 0.1196, 0.24, 0.626], ["O", 0.7468, 0.2691, 0.6982], ["O", 0.6324, 0.9834, 0.8708], ["Al", 0.5355, 0.3297, 0.7555], ["O", 0.5071, 0.4215, 0.7133], ["O", 0.9459, 0.6598, 0.6252], ["O", 0.4016, 0.9075, 0.8909], ["O", 0.7712, 0.6872, 0.5461], ["O", 0.6416, 0.1975, 0.491], ["O", 0.0408, 0.5846, 0.6995], ["O", 0.1209, 0.1407, 0.4602], ["O", 0.9598, 0.147, 0.6848], ["Al", 0.1941, 0.8409, 0.8565], ["Al", 0.2692, 0.4958, 0.6025], ["O", 0.9955, 0.5563, 0.8899], ["Al", 0.8024, 0.0697, 0.5914], ["Mg", 0.6079, 0.1129, 0.916], ["O", 0.53, 0.442, 0.4992], ["O", 0.5933, 0.0452, 0.6669], ["Al", 0.7254, 0.8925, 0.9032], ["O", 0.8282, 0.8279, 0.4776], ["Al", 0.682, 0.34, 0.9366], ["Mg", 0.9593, 0.6003, 0.7517], ["O", 0.8441, 0.3396, 0.4736], ["O", 0.2024, 0.5924, 0.8561], ["O", 0.6144, 0.6444, 0.7657], ["Al", 0.0283, 0.939, 0.5574], ["Mg", 0.8652, 0.8094, 0.6385], ["O", 0.4597, 0.1979, 0.9067], ["Al", 0.5152, 0.8185, 0.867], ["O", 0.2577, 0.8245, 0.8077], ["O", 0.2237, 0.3959, 0.7978], ["Mg", 0.7721, 0.4028, 0.6053], ["O", 0.6379, 0.7681, 0.8982], ["O", 0.9195, 0.8788, 0.6922], ["O", 0.3815, 0.8835, 0.5584], ["O", 0.3691, 0.8651, 0.4619], ["O", 0.7803, 0.0091, 0.5367], ["Al", 0.0689, 0.4697, 0.5494], ["O", 0.6478, 0.6356, 0.4733], ["O", 0.8769, 0.8604, 0.9785], ["O", 0.1705, 0.9945, 0.8613], ["O", 0.8555, 0.8756, 0.8778], ["O", 0.9268, 0.7674, 0.7687], ["Al", 0.3963, 0.7476, 0.6809], ["O", 0.1495, 0.3007, 0.713], ["O", 0.2196, 0.1011, 0.9398], ["O", 0.446, 0.6713, 0.8771], ["O", 0.6667, 0.3894, 0.7772], ["O", 0.7352, 0.2294, 0.9041], ["O", 0.012, 0.4769, 0.4963], ["O", 0.7353, 0.8715, 0.7957], ["Al", 0.7898, 0.3609, 0.7411], ["Al", 0.8319, 0.8752, 0.7417], ["Al", 0.328, 0.319, 0.826], ["O", 0.4802, 0.8579, 0.6551], ["O", 0.6319, 0.62, 0.9823], ["O", 0.5505, 0.6716, 0.5841], ["O", 0.682, 0.8648, 0.7199], ["Al", 0.4969, 0.1794, 0.5996], ["Al", 0.4431, 0.3492, 0.912], ["Mg", 0.1481, 0.7224, 0.6061], ["Mg", 0.0808, 0.327, 0.7699], ["O", 0.5392, 0.1954, 0.7289], ["O", 0.0478, 0.9498, 0.5031], ["Al", 0.7189, 0.5442, 0.7813], ["O", 0.1523, 0.0528, 0.6909], ["O", 0.0081, 0.3083, 0.548], ["O", 0.7986, 0.2106, 0.6162], ["O", 0.5075, 0.0105, 0.4923], ["O", 0.1135, 0.9231, 0.7485], ["O", 0.7235, 0.3559, 0.5476], ["Al", 0.4467, 0.1113, 0.7644], ["O", 0.1568, 0.6521, 0.4623], ["O", 0.6079, 0.1076, 0.5726], ["Mg", 0.9405, 0.427, 0.9245], ["O", 0.4284, 0.762, 0.7367], ["O", 0.8999, 0.4903, 0.5662], ["Mg", 0.566, 0.6209, 0.92], ["O", 0.2897, 0.0785, 0.7797], ["O", 0.8956, 0.0191, 0.7523], ["O", 0.5602, 0.0424, 0.7904], ["O", 0.7038, 0.7471, 0.6481], ["Al", 0.2384, 0.0062, 0.7335], ["Al", 0.7909, 0.8475, 0.5319], ["Al", 0.508, 0.4241, 0.6569], ["O", 0.0458, 0.6765, 0.9579], ["O", 0.7678, 0.9531, 0.6257], ["Al", 0.6196, 0.1897, 0.6828], ["O", 0.972, 0.122, 0.895], ["O", 0.1437, 0.6691, 0.7645], ["O", 0.4849, 0.6237, 0.6695], ["Al", 0.0726, 0.1541, 0.9348], ["O", 0.2403, 0.7515, 0.6739], ["O", 0.8188, 0.5112, 0.7403], ["O", 0.3595, 0.5959, 0.7988]]}, "definitions": "The barrier for holes is the channel's valence edge less the insulator's, and that for electrons is the insulator's conduction edge less the channel's. By our own rule, the glass's valence edge passes over one filled level for every 20 anions, which in oxides usually puts it 0.2 to 0.7 eV under the highest, and with nitrogen can put it further. Its conduction edge passes over up to as many empty levels that are spread over fewer than ten atoms.", "run_times": ["r²SCAN and HSE06 on the channel's crystal in our DFT code (8 atoms): 44 s on 16 vCPUs (Intel Xeon).", "melt, quench and vibrations of the glass with PET-MAD, 6 runs (120 atoms): 1,024 to 1,135 s each on 4 vCPUs (Intel Xeon).", "r²SCAN relaxation of the glass in our DFT code, 6 runs (120 atoms): 125 to 513 s each on 16 vCPUs (AMD EPYC, Intel Xeon).", "levels of the glass in our DFT code, once with HSE06 and twice with dielectric-dependent PBE0, 6 runs (120 atoms): 179 to 343 s each on 16 vCPUs (AMD EPYC, Intel Xeon).", "melt and quench of the insulator on the channel with PET-MAD, 10 runs (260 atoms): 625 to 1,702 s each on 16 vCPUs (AMD EPYC, Intel Xeon).", "r²SCAN relaxation of the stack in our DFT code, 10 runs (260 atoms): 230 to 518 s each on 16 vCPUs (AMD EPYC, Intel Xeon)."]}